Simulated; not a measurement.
{"material": "A free film of tetragonal (P4₂/nmc) HfO2 with (100) faces, 10 layers of cations thick, at its crystal's own lattice, bare", "series": ["A free film of tetragonal (P4₂/nmc) HfO2 with (100) faces, at its crystal's own lattice, bare. What changes is the thickness.", "A free film of HfO2 with faces that come from the fluorite cube's {110}, 10 layers of cations thick, at its crystal's own lattice, bare. What changes is the phase and its face.", "A free film of a compound in the phase tetragonal (P4₂/nmc) with (100) faces, 10 layers of cations thick, at its crystal's own lattice, bare. What changes is the compound."], "method": "Plane-wave PAW DFT in VASP 6.6.1, with static nuclei and a 600 eV cutoff, on a neutral periodic film of Hf20O40 with 14 Å of vacuum and a dipole correction. It was cut from the crystal's r²SCAN+rVV10 structure (indexed on a cell of 3.565, 3.565 and 5.157 Å at 90.0°, 90.0° and 90.0°), with a face of 5.157 × 7.131 Å at 90.0°. Energies are on a 2×1 k-mesh that is shifted off Γ. Levels are on a 2×2 one with Γ, which can miss a band's edge, and so are HSE06's energies, as differences from r²SCAN+rVV10's. One-shot HSE06 is HSE06's energy and levels on r²SCAN+rVV10's orbitals, without self-consistency. There is no vibrational energy, substrate or electrode. The learned potential PET-MAD, with an electrostatic term of ours, relaxed 209 arrangements of a face on 1 cut between the layers of cations, with the inside held, and then 22 whole films. It also relaxed 6 starts made from the forms that like films take at another thickness or strain, in a smaller cell or in a like compound. With steps from PET-MAD, r²SCAN+rVV10 relaxed 4 structures, and this is the lowest that keeps the phase. The others ended -1.39, -1.39 and -1.39 eV from it. One that only DFT keeps may have little or no barrier against leaving its phase. No larger cell was searched, and no other phase unless this film or a like one fell into it. Every atom was free, with no symmetry. The other functionals' values are single points on that structure and on its crystal's. By our own marks, a film keeps its phase if at most a twentieth of its middle layers' bonds break, as few are new, and as vectors they lie within 0.3 Å of the crystal's on average, and keep 40% of the differences between their lengths. A bond that moves by over 1.2 Å counts as broken.", "known_errors": ["r²SCAN+rVV10's bare surface energies, as means over Wulff shapes, against 17 measured on oxides, nearly all by calorimetry on powders: 28% off on average (our mark is 25%), and 7 are too large in size; the changes between them are 79% off (mark 50%), and 37 of 49 go the right way. This missed our marks. The measurements disagree too: monoclinic ZrO2 has 3.45 J/m² by its heat of solution (Radha et al., 2009), and 1.93 by that of adsorbing water (Drazin and Castro, 2015).", "r²SCAN+rVV10's shifts of the outer atoms, against 18 from diffraction on TiO2, Al2O3, MgO and ZnO: 64% off on average (our mark is 40%), and 12 are too large in size; 16 of 18 have the right sign. This missed our marks.", "The crystals' ionisation energies in HSE06, one-shot or self-consistent, against 9 from photoemission on oxides and GaN: 7% off on average (our mark is 10%), and 3 are too large in size; the changes between them are 71% off (mark 50%), and 24 of 27 go the right way. This missed our marks.", "A search with twice the effort, from another seed, found a lower form, by over 0.02 J/m², in 0 of 40 bare films that keep their phase. The largest gain was 0.00 J/m², or 0% of their mean surface energy.", "The records give the forms so found, but a film with no such start may have missed as much.", "In PBEsol, Quantum ESPRESSO's energies for each area differ from VASP's by 1.1% on average, in 82 of our bare films.", "On average over the 348 of our bare HfO2 films that had both, one-shot HSE06 differs from self-consistent HSE06 by 0.3% in the energy for each area, +0.05 eV (+0.6%) in the ionisation energy and +0.13 eV (+2.5%) in the gap.", "Another code, our DFT code, with its own PAW files, puts the polar, antipolar and tetragonal crystals' r²SCAN+rVV10 energies over the monoclinic's within 2.1 meV per cation of VASP's, and within 3.5%."], "doubts": ["Some of these results are doubtful; see the notes after them."], "thickness_at_the_crystal's_density_nm": 1.78, "r²SCAN+rVV10_phase": "Of the 96 bonds that its middle has as cut, it has broken 2, and it has made 0 new. As vectors they lie 0.16 Å from the crystal's, and have 92% of the differences between their lengths. The coordination there is 6.8. So it keeps its phase. It is only metastable, as another film that was found lies 1.39 eV a cell (70 meV per cation) lower in r²SCAN+rVV10, at the same lattice. Of the 96 bonds that that one's middle has as cut, it has broken 12, and it has made 0 new. As vectors they lie 0.36 Å from the crystal's, and have 130% of the differences between their lengths. The coordination there is 6.4. So it has left its phase, as it was cut. Of the compound's crystals that we calculated, each turned and strained to fit, the nearest to its middle is tetragonal (P4₂/nmc), with the atoms a root-mean-square 0.20 Å off, and the next is cubic P-43m (the rhombohedral R3m phase before any strain), at 0.28 Å. That is no close fit.", "energies": {"about": "The film's energy over that of its crystal, for the area of its two faces, so it's their mean.", "surface_energy_J_per_m2": {"r²SCAN+rVV10": 1.978, "r²SCAN": 1.71, "PBEsol": 1.601, "LDA": 1.883, "one-shot HSE06": 1.585, "spread_as_percent_of_the_main_value": 20}, "the_compound's_usual_phase": "monoclinic (P2₁/c)", "the_film's_energy_over_that_phase's_crystal_meV_per_cation": {"r²SCAN+rVV10": 581.6, "r²SCAN": 540.1, "PBEsol": 502.3, "LDA": 546.7, "one-shot HSE06": 519.2}, "its_own_crystal's_part_of_that_meV_per_cation": {"r²SCAN+rVV10": 127.8, "r²SCAN": 147.5, "PBEsol": 134.8, "LDA": 114.6, "one-shot HSE06": 155.5}}, "r²SCAN+rVV10_stress": {"about": "The film's stress beyond its crystal's, as the mean of its two faces. It's positive where a face would shrink, and x is along the cell's first axis.", "surface_stress_N_per_m": {"xx": 1.77, "yy": 9.71, "xy": -0.1}}, "levels_eV": {"the_top's_vacuum_over_the_bottom's": {"r²SCAN+rVV10": 0.0, "r²SCAN": 0.0, "PBEsol": 0.0, "LDA": 0.0}, "about_the_edges": "Against the vacuum beside each face. The film's own edges are its last filled and first empty levels, wherever in the film they lie. The crystal's edges are those of the bulk, placed by the mean potential at the middle layers' cations, so they leave out surface states and confinement.", "the_film's_own_edges": {"r²SCAN+rVV10": {"top": {"ionisation_energy": 6.2, "electron_affinity": 2.32}, "bottom": {"ionisation_energy": 6.2, "electron_affinity": 2.33}, "gap": 3.88}, "one-shot HSE06": {"top": {"ionisation_energy": 6.96, "electron_affinity": 1.85}, "bottom": {"ionisation_energy": 6.96, "electron_affinity": 1.85}, "gap": 5.11}}, "the_crystal's_edges": {"r²SCAN+rVV10": {"top": {"ionisation_energy": 7.2, "electron_affinity": 2.02}, "bottom": {"ionisation_energy": 7.2, "electron_affinity": 2.03}, "gap": 5.17}, "one-shot HSE06": {"top": {"ionisation_energy": 7.9, "electron_affinity": 1.56}, "bottom": {"ionisation_energy": 7.91, "electron_affinity": 1.57}, "gap": 6.34}}}, "r²SCAN+rVV10_structure": {"about": "Coordinations are Hoppe's effective ones, with their weighted bond lengths. An anion's charge is Bader's, with its hydrogens'. A face's anions are those down to 1.2 Å under its outer layer of cations.", "space_group_within_0.05_A": "P-1", "its_cut_leaves_two_like_faces": true, "the_crystal": {"coordination": 6.8, "bond_A": 2.143, "bader_charge_e": 2.67, "anions": ["8 O on 4 cations at 2.21 Å, -1.34 e"]}, "layers_of_cations_from_the_top": {"coordination": [5.7, 6.3, 7.1, 6.7, 6.9, 6.9, 6.7, 7.1, 6.3, 5.7], "bond_A": [2.125, 2.123, 2.165, 2.145, 2.153, 2.153, 2.145, 2.165, 2.122, 2.126], "bader_charge_e": [2.61, 2.64, 2.68, 2.67, 2.68, 2.68, 2.67, 2.68, 2.64, 2.61]}, "spacings_between_them_A": [1.507, 1.941, 1.743, 1.8, 1.78, 1.8, 1.743, 1.941, 1.507], "their_changes_from_the_crystal's_percent": [-15.5, 8.9, -2.2, 1.0, -0.1, 1.0, -2.2, 8.9, -15.5], "each_face's_anions_and_any_foreign_ones_inside": {"top": ["1 O on 2 cations at 2.05 Å, -1.26 e", "3 O on 3 cations at 2.15 Å, -1.31 e"], "bottom": ["1 O on 2 cations at 2.05 Å, -1.26 e", "3 O on 3 cations at 2.15 Å, -1.31 e"]}, "cell_A": [[5.157, 0.0, 0.0], [0.0, 7.131, 0.0], [0.0, 0.0, 31.2]], "fractional_positions": {"O": "0.8939 0.0049 0.7760; 0.3028 0.5116 0.7644; 0.8361 0.4984 0.7567; 0.3334 0.9988 0.7522; 0.7998 0.7828 0.7038; 0.8020 0.2194 0.7029; 0.3025 0.2752 0.6988; 0.2984 0.7300 0.6971; 0.7010 0.5046 0.6489; 0.2158 0.0048 0.6479; 0.7263 0.9974 0.6380; 0.1860 0.4987 0.6335; 0.2928 0.7632 0.5877; 0.7913 0.2683 0.5865; 0.7916 0.7321 0.5851; 0.2896 0.2396 0.5848; 0.2065 0.5049 0.5311; 0.7077 0.0061 0.5294; 0.7025 0.4938 0.5275; 0.2034 0.9956 0.5262; 0.2956 0.2544 0.4739; 0.7967 0.7563 0.4725; 0.7913 0.2441 0.4706; 0.2927 0.7453 0.4690; 0.2094 0.0105 0.4152; 0.7074 0.5181 0.4149; 0.7077 0.9819 0.4136; 0.2062 0.4869 0.4123; 0.3128 0.7514 0.3665; 0.7725 0.2527 0.3620; 0.2829 0.2454 0.3521; 0.7978 0.7458 0.3512; 0.2001 0.5202 0.3030; 0.1960 0.9750 0.3012; 0.6965 0.0310 0.2971; 0.6988 0.4674 0.2963; 0.1649 0.2513 0.2478; 0.6624 0.7518 0.2433; 0.1956 0.7387 0.2356; 0.6044 0.2455 0.2240", "Hf": "0.0602 0.2414 0.7527; 0.0658 0.7629 0.7525; 0.5509 0.5037 0.7131; 0.5056 0.0019 0.6955; 0.0004 0.2544 0.6423; 0.0023 0.7476 0.6419; 0.5003 0.5014 0.5883; 0.5015 0.0018 0.5842; 0.0015 0.2535 0.5288; 0.9973 0.7478 0.5283; 0.5017 0.5022 0.4717; 0.4976 0.9965 0.4713; 0.9974 0.2483 0.4159; 0.9985 0.7487 0.4117; 0.4965 0.5026 0.3581; 0.4984 0.9958 0.3578; 0.9930 0.2483 0.3045; 0.9476 0.7465 0.2869; 0.4328 0.4875 0.2476; 0.4381 0.0090 0.2473"}}, "notes_on_the_results": {"doubts": ["Any faces with which it leaves its phase are passed over, so its faces needn't be those that it has at other thicknesses.", "No barrier towards the lower film was calculated, so this one may only rest on a shoulder on the way there."]}, "run_times": ["a crystal's r²SCAN+rVV10 relaxation in VASP, with steps from PET-MAD, 6 runs (12 atoms): 264 to 519 s each on 8 vCPUs (AMD EPYC).", "a search of the faces with the learned potential PET-MAD, 2 runs (60 atoms): 242 to 375 s each on 16 vCPUs (Intel Xeon).", "a film's r²SCAN+rVV10 relaxation in VASP, with steps from PET-MAD, 6 runs (60 atoms): 613 to 2,278 s each on 16 vCPUs (AMD EPYC, Intel Xeon).", "relaxations with the learned potential PET-MAD (60 atoms): 61 s on 8 vCPUs (AMD EPYC).", "a film's single points in VASP, in r²SCAN+rVV10, r²SCAN, PBEsol and the LDA, with Bader's charges by critic2 (60 atoms): 1,072 s on 16 vCPUs (AMD EPYC).", "a film's one-shot HSE06 single point in VASP, after one in r²SCAN+rVV10 (60 atoms): 1,257 s on 16 vCPUs (AMD EPYC).", "a crystal's single points in VASP, in r²SCAN+rVV10, r²SCAN, PBEsol and the LDA, with Bader's charges by critic2, 2 runs (12 atoms): 150 to 288 s each on 8 vCPUs (AMD EPYC).", "a crystal's one-shot HSE06 single point in VASP, after one in r²SCAN+rVV10, 3 runs (12 atoms): 135 to 212 s each on 8 vCPUs (AMD EPYC).", "a crystal's r²SCAN+rVV10 relaxation in VASP, with steps from PET-MAD, 3 runs (12 to 24 atoms): 415 to 482 s each on 16 vCPUs (AMD EPYC).", "a crystal's single points in VASP, in r²SCAN+rVV10, r²SCAN, PBEsol and the LDA, with Bader's charges by critic2 (12 atoms): 176 s on 16 vCPUs (AMD EPYC)."]}